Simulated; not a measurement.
{"formula": "Cu5Au4", "space_group": "I4/mmm", "property": "optical response and colour of a metal", "method": {"name": "r²SCAN", "program": "dft", "known_error": "In our tests on 21 metals, its reflectance near 633 nm missed the measured one by 4 percentage points in the median, but by 19 to 28 in copper, TiN and AuAl₂, and in an earlier test by 38 in VN."}, "notes": ["The spectrum is that of independent particles, without local fields or spin–orbit coupling. The free electrons' damping isn't calculated, but taken as 0.1 eV. The transitions between bands are smeared by 0.1 eV, and their lifetimes, which would smooth peaks and dips, are left out.", "A reflectance is a flat surface's at normal incidence, and the colour is that of its mirror reflection in daylight. They and ε are means over polarisations. The film is free-standing and has that mean ε, and the sunlight is AM1.5G. The sphere is far smaller than the wavelength, and a value for a range is a mean over photon energy.", "r²SCAN puts the filled d bands of Cu and Au too high, so any transitions from them begin too low, in a true metal by some tenths of an eV.", "The lowest plasmon is taken as the first energy at which ε₁ rises through zero with an ε₂ under 2, or under 5 if that zero is sharp."], "values": {"unscreened_plasma_energy_of_free_electrons_eV": 7.27, "least_unscreened_plasma_energy_over_polarisations_eV": 7.12, "polarisation_of_plasmon_and_onset": "none, as they are those of the mean ε", "lowest_plasmon_eV": null, "interband_onset_eV": null, "reflectance_percent": {"450 nm": 50, "550 nm": 63, "633 nm": 69, "650 nm": 71}, "permittivity_at_633_nm": {"ε1": -9.8, "ε2": 8.6}, "interband_ε2": {"0.5 eV": 75, "0.75 eV": 27, "1 eV": 11, "1.25 eV": 5.3, "1.5 eV": 2.9, "2 eV": 8.1, "3 eV": 7.6, "5 eV": 4.8}, "plasmonic_quality_−ε1/ε2_at_633_nm": 1.1, "colour_CIELAB": {"L*": 84, "a*": 1, "b*": 12, "C*": 12}, "sunlight_absorbed_by_an_opaque_piece_percent": 22, "daylight_through_a_10_nm_film_percent": 41, "width_of_hyperbolic_range_eV": 0.0, "absorption_of_a_small_sphere_in_water_um2_per_um3": {"400 to 700 nm": 29, "700 to 1350 nm": 1.6}, "mean_interband_ε2_from_800_to_2500_nm": 18}, "structure": {"cell": {"a": 8.149, "c": 3.865}, "sites": [["Cu", "2a", 0, 0, 0], ["Cu", "8h", 0.339, 0.339, 0], ["Au", "8i", 0.316, 0, 0]], "relaxed_in": "r²SCAN", "starting_structure": "a calculated one from the Alexandria database"}, "ground_state": {"method": "r²SCAN", "program": "dft", "energy_above_hull_meV_per_atom": 9, "magnetic_order": "none"}, "notes_on_the_results": {"notes": ["The free electrons' plasma energy is 7.27 eV (7.1 across c and 7.5 along c). The mean ε₁ first rises through zero at 8.08 eV, but with an ε₂ of 3.0 that is too damped to count as a plasmon. With such a loss a zero counts only if its width is under a fifth of its energy, and this one's width is more than that energy. The mean ε has no plasmon up to 22 eV.", "Up to 8 eV, the mean ε₂ of the transitions between bands has a local peak of 8.0 at 2.1 eV. It is already over 1 at 0.3 eV, the lowest energy that is looked at, so no onset is given.", "The absorption of a small sphere of it in water has no strong, clear peak between 0.5 and 5 eV, but rises to 87 μm² per μm³ by 5 eV. The sphere's plasmon needs ε₁ near −3.5 and a small ε₂."]}, "run_times": {"this_property": ["r²SCAN single point with independent-particle optics (9 atoms, 648 k-points, 128 bands, k·p interpolation between the k-points): 1.8 min on 4 vCPUs (AMD EPYC)."]}}